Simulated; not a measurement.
{"formula": "Rb3Tl2I5", "space_group": "C2/m", "property": "point defect", "of": {"defect": "interstitial Rb"}, "method": {"name": "r²SCAN+rVV10 supercell at one k-point, searched from several starting structures in PBEsol, corrected for its size, and set against HSE06's band edges", "program": "VASP 6.6.1, with our DFT code for the band edges and the permittivity, and pydefect 0.10.1 for the correction"}, "notes": ["Charges from +1 to −1 were calculated, in a supercell of 50 atoms whose images lie 12.4 Å apart. There, at one mean-value k-point, away from Γ, VASP relaxed 19 defect structures with PBEsol, and then, with r²SCAN+rVV10, the best at each charge that the defect held. A relaxation stops, often at its first step in the second functional, once it is predicted to gain under 4 meV more in the first or 8 meV in the second, and that gain is counted. One that runs out of steps may have up to 50 meV left. The size correction (after Kumagai and Oba) uses a static permittivity of 6.9 to 8.9 by axis.", "The remaining notes are on the crystal's structure and ground state.", "Without spin–orbit coupling, the gap in r²SCAN+rVV10 of a halide of Tl or Pb is typically about 10% too narrow.", "With spin–orbit coupling a gap in r²SCAN+rVV10 is usually too narrow, so it needn't be nearer the real one than the gap without."], "caution": "Some of these results are doubtful; see the notes after them.", "values": {"host_band_gap_eV": 3.81, "stable_charges": [1, 0], "further_charges_may_be_stable": true, "transition_levels": [{"charges": "+1/0", "above_valence_band_eV": 2.33, "below_conduction_band_eV": 1.48}], "formation_energy_with_fermi_level_at_valence_band_top_eV": {"+1": -0.73, "0": 1.6}, "formation_energy_with_fermi_level_in_mid_gap_eV": 1.17, "growth_for_these_energies": {"favours_the_defect": "most", "chemical_potentials_from_elements_at_0_K_eV": {"Rb": -1.97}, "in_equilibrium_with": ["the phases into which the crystal would decompose, in its place", "elemental Tl", "solid RbI from the Materials Project", "solid TlI from the Materials Project"]}, "opposite_growth": {"chemical_potentials_from_elements_at_0_K_eV": {"Rb": -2.36}, "in_equilibrium_with": ["the phases into which the crystal would decompose, in its place", "I₂ gas at 1000 K and 1 bar", "solid RbI from the Materials Project"], "adds_to_formation_energy_eV": 0.39}, "unpaired_electrons": {"+1": 0, "0": 1}}, "structure": {"cell": {"a": 16.777, "b": 5.072, "c": 12.377, "beta": 119.38}, "sites": [["Rb", "2a", 0, 0, 0], ["Rb", "4i", 0.2038, 0, 0.7958], ["Tl", "4i", 0.4021, 0, 0.5961], ["I", "2c", 0, 0, 0.5], ["I", "4i", 0.1962, 0, 0.3111], ["I", "4i", 0.402, 0, 0.1075]], "relaxed_in": "r²SCAN+rVV10", "starting_structure": "a calculated one from the Alexandria database"}, "ground_state": {"method": "r²SCAN+rVV10", "program": "our DFT code", "energy_above_hull_meV_per_atom": 13, "magnetic_order": "none"}, "notes_on_the_results": {"notes": ["Aligned by the mean electrostatic potential, HSE06's valence-band top lies 0.22 eV below r²SCAN+rVV10's, and its conduction-band bottom 0.19 eV above r²SCAN+rVV10's, whose gap is 3.40 eV with the supercell's settings. These values leave out spin–orbit coupling, which narrows the ground state's gap by 0.44 eV. Unless it is said below, a deep level stays put while those edges move, so its depth changes by that edge's shift.", "At a charge of +1, it has 6 I at 3.51 to 3.85 Å and 1 Tl at 3.56 Å, and one Tl atom has moved 3.3 Å away from it. At a charge of 0, with one unpaired electron and 67% of the atoms' spin on two Tl, it has 6 I at 3.58 to 3.68 Å and 1 Tl at 3.96 Å, and one Tl atom has moved 4.0 Å away from it. At a charge of −1, it has 6 I at 3.61 to 3.74 Å and 1 Tl at 3.82 Å, and one Tl atom has moved 3.9 Å away from it.", "These energies put the crystal 13 meV per atom above its competing phases of other formulas, which is within the functional's error, so it is taken as level with them, which narrows the chemical potentials' range or fixes them. From its element at 0 K, whatever else that would form, it costs 1.97 eV less.", "At a charge of 0 the defect can capture a hole from the valence-band top, which frees 2.33 eV. Its luminescence isn't settled, since the runs of the two charges have the added atom or a neighbour in quite different places, which may be other forms, or only other sites of the same kind, so these numbers are only for information. The atoms then move, and give 0.53 eV to phonons, so the emission peaks at 1.80 eV. Of that relaxation, 0.05 eV is the correction for the cell's size, mostly for the ions' polarisation beyond it. The motion and its forces are only those within the cell. By the forces that set off that motion, the phonons' mean energy is 6 meV, and so the Huang–Rhys factor is 83. That makes the band 0.14 eV wide at half its height in the cold, and 0.39 eV at 300 K. The two states' parabolas cross 1.5 eV up, which is the classical barrier to capture without light. Any error in HSE06's gap passes into these energies. The atoms' path between the two charges isn't known, so the phonons' energy, the Huang–Rhys factor and the barrier can't be trusted. The hole is taken from its band's edge, though by this method it first traps itself in this crystal, by 0.43 eV, which would lower the zero-phonon line by as much. In our tests in GaN, this method's emission peaks were 0.15 to 0.9 eV too low.", "At a charge of −1 the defect has more electrons than its kind usually holds. The extra electrons may be trapped on the host's atoms beside it, and no run shows whether they would be lower if trapped far away. At charges of +1 and −1, seven of the structures began with this Rb exchanged with a nearby Tl, or in a further void, between cations. Low-lying results were relaxed at neighbouring charges too. The promising ones were relaxed with r²SCAN+rVV10 too, and were to count only where they lay over 0.05 eV below the best other structure. In VASP's runs with r²SCAN+rVV10, those led to a lower structure than the rest of the search did, by 0.41 eV at +1 and 0.31 eV at −1. At +1 and −1 this Rb has taken the place of one Tl, and lies 0.10 to 0.30 Å from that site. So the defect is there really Rb on Tl's site, with an interstitial Tl 3.56 to 3.82 Å away. At +1 that Tl has 4 I at 3.21 to 3.42 Å, 1 Tl at 3.23 Å and 3 Rb at 3.56 to 3.61 Å. No barrier between the forms was calculated, so a higher one may persist, with other levels. Once this Rb has the site of one Tl, and that atom lies about 5.5 Å away or more, the two are taken as separate defects, and aren't counted here. In PBEsol such a pair lies below the structure that is counted, by about 0.2 eV at +1, with the Tl 7.8 Å away. So there, and perhaps at other charges, the defect is only metastable. Once it has parted, its energies, levels and stable charges would be those two defects', and not these.", "A charge more negative than 0 would be unusual for this defect, and isn't counted. Whether a charge more negative than 0 is stable isn't known, since that turns on an energy that this method can't give.", "These numbers aren't settled, and are only for information. With the Fermi level at the valence-band top, the formation energy came out at 4.75 eV at a charge of −1. Counted from the valence-band top, the runs put the level (0/−1) at 3.15 eV.", "I₂ is taken as no richer than at 1000 K and 1 bar, and all else is at 0 K. With the Fermi level less than 0.73 eV above the valence-band top its energy is below zero, so it would form until it had pushed the Fermi level back.", "Only its likeliest places were calculated, so a lower one may have been missed. At a charge of 0 it has pushed one Tl so far that it may have taken that atom's site, and left that atom as the interstitial. The two may then cost less apart. Only the nearest neighbours are listed, so longer bonds may be left out. In such a compound of Tl, HSE06's gap may be too wide as well as too narrow, and the levels' depths err with it. The edges' error also passes into the formation energies of charged states, and of those with a shallow or localised carrier."], "on_the_method": {"known_error": "This sort of defect wasn't checked systematically, but donors' levels deeper than 0.1 eV were 0.4 eV from measured ones on average, and anion vacancies' 0.6 eV; formation energies were 0.5 eV off for Schottky and Frenkel pairs, nearly all in halides, and a like calculation of neutral oxygen vacancies was 0.8 eV off."}}, "run_times": {"this_property": ["Our DFT code, r²SCAN single point, 2 runs (10 atoms): 10 s (20 k-points) and 22 s (108 k-points) on 4 vCPUs (Intel Xeon).", "Our DFT code, r²SCAN single point with band energies (10 atoms, 20 k-points, bands at 62 k-points): 12 s on 16 vCPUs (Intel Xeon).", "Our DFT code, r²SCAN single point with band energies, 2 runs (10 atoms): 16 s (54 k-points, bands at 4 k-points) and 44 s (20 k-points, bands at 44 k-points) on 4 vCPUs (Intel Xeon).", "Our DFT code, HSE06 single point with band energies (10 atoms, 16 k-points, bands at 4 k-points): 77 s on 16 vCPUs (AMD EPYC).", "Our DFT code, r²SCAN DFPT Γ-point phonons, permittivity and Born charges with their ground state (10 atoms, 20 k-points, further k-points of its own for the field's response): 71 s on 16 vCPUs (Intel Xeon).", "pydefect, finite-size charge corrections, 20 runs: 2 to 4 s each on 4 vCPUs, summing to 48 s.", "Its runs, timed or not, include those on the perfect crystal, and any on an element, but not those behind its hull of competing phases."]}}